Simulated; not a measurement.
{"formula": "K2HgSnTe4", "space_group": "I-42m", "property": "band gap", "method": {"name": "HSE06, without phonons or spin–orbit coupling, but for the values that name the coupling", "program": "dft", "known_error": "In our tests on 150 semiconductors to which it gave 1 to 4 eV, HSE06 missed the measured gap by 0.3 eV on average, and was up to about 1 eV too narrow in ionic ones."}, "notes": ["HSE06's band edges were sought on its k-mesh, at points where the ground state's bands lie at or near their edges, and where its own levels pointed to a narrower gap. So a place that symmetry doesn't fix is usually taken from those bands, and is only rough.", "The change that spin–orbit coupling makes to the gap is from HSE06 made self-consistent with it.", "In our tests on 16 gaps under 4 eV, HSE06 with the coupling was 0.2 eV narrower than measured on average, and it can be 1 eV narrower in an ionic crystal.", "Coordinates of k are in the reciprocal axes of the conventional cell."], "structure": {"cell": {"a": 8.576, "c": 7.343}, "sites": [["K", "4c", 0, 0.5, 0], ["Hg", "2a", 0, 0, 0], ["Sn", "2b", 0, 0, 0.5], ["Te", "8i", 0.1781, 0.1781, 0.2616]], "relaxed_in": "r²SCAN+rVV10", "starting_structure": "a calculated one from the Materials Project"}, "values": {"band_gap_eV": 1.1, "gap_type": "indirect", "valence_top_at": "near k = (0.21, 0.21, 0)", "conduction_bottom_at": "zone-boundary point k = (1, 0, 0)", "least_direct_gap_eV": 1.36, "least_direct_gap_at": "zone-boundary point k = (1, 0, 0)", "band_gap_with_spin_orbit_eV": 0.93, "least_direct_gap_with_spin_orbit_eV": 1.3}, "ground_state": {"method": "r²SCAN+rVV10", "program": "dft", "energy_above_hull_meV_per_atom": 0, "band_gap_eV": 0.68, "band_gap_with_spin_orbit_eV": 0.56, "magnetic_order": "none"}, "run_times": {"this_property": ["HSE06 single point with band energies, 2 runs (8 atoms, bands at 3 k-points): 22 s (3×3×3 k-mesh) and 48 s (4×4×4 k-mesh) on 16 vCPUs (AMD EPYC).", "HSE06+SOC single point with band energies (8 atoms, 3×3×3 k-mesh, bands at 3 k-points): 2.3 min on 16 vCPUs (AMD EPYC).", "Together these used 55 vCPU-minutes."]}}